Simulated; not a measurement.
{"formula": "Sr2LaTa3O11", "space_group": "Immm", "property": "Seebeck coefficient against doping and temperature", "of": {"carriers": "holes"}, "method": {"name": "Boltzmann equation at a constant relaxation time, on r²SCAN's bands with spin–orbit coupling", "program": "The DFT code and BoltzTraP2 26.3.1", "known_error": "In our only tests with gaps over 1 eV in r²SCAN, on three oxides and TiCoSb, whose gaps reach 2.2 eV, it fell short of all 14 measured coefficients, typically by a third. Our checks add no k-points between the lines that a note describes, so a value can occasionally be off by several times what they show, above all where many bands cross near an edge, as in a supercell."}, "notes": ["Each mass is that of one parabolic band with as many holes and the same conductivity or Seebeck coefficient.", "While one sign of carrier conducts, the coefficient depends on how the relaxation time changes with energy, and not on its length. The second set of values has scattering in proportion to the density of states, which in doped crystals missed measurements by more, nearly always falling short, and sometimes had the wrong sign.", "Doping only moves the Fermi level in the static crystal's bands, which is crude at 10²¹ per cm³. Phonon drag and polarons are left out, and whether the crystal can be so doped or so heated isn't calculated.", "The remaining notes are on the crystal's structure and ground state.", "In a wide-gap oxide of Ti, V, Nb, Ta, Mo or W, the gap in r²SCAN is typically 0 to 15% below the measured edge of absorption, by our tests."], "caution": "Some of these results are doubtful; see the notes after them.", "values": {"net_doping_per_cm3": [1e+18, 1e+19, 1e+20, 1e+21], "seebeck_coefficient_microvolt_per_K": {"300 K": [640, 443, 250, 89], "600 K": [734, 535, 339, 156], "900 K": [790, 592, 395, 206]}, "seebeck_coefficient_with_scattering_by_density_of_states_microvolt_per_K": {"300 K": [581, 384, 191, 40], "600 K": [674, 476, 280, 105], "900 K": [734, 536, 339, 156]}, "seebeck_coefficient_by_axis_microvolt_per_K": {"a": {"300 K": [635, 437, 247, 161], "600 K": [866, 668, 474, 305], "900 K": [919, 721, 523, 323]}, "b": {"300 K": [649, 451, 259, 102], "600 K": [739, 540, 343, 155], "900 K": [783, 585, 387, 193]}, "c": {"300 K": [626, 428, 232, 46], "600 K": [690, 492, 294, 100], "900 K": [741, 543, 345, 156]}}, "conductivity_over_relaxation_time_1e18_per_ohm_m_s": {"300 K": [0.012, 0.12, 1.2, 9.4], "600 K": [0.0091, 0.091, 0.9, 7.6], "900 K": [0.0073, 0.073, 0.72, 6.6]}, "conductivity_over_relaxation_time_by_axis_1e18_per_ohm_m_s": {"a": {"300 K": [0.0014, 0.014, 0.14, 0.96], "600 K": [0.0017, 0.017, 0.17, 2.0], "900 K": [0.0026, 0.026, 0.27, 3.0]}, "b": {"300 K": [0.023, 0.23, 2.3, 20], "600 K": [0.018, 0.18, 1.8, 16], "900 K": [0.015, 0.15, 1.4, 13]}, "c": {"300 K": [0.013, 0.13, 1.2, 7.7], "600 K": [0.0074, 0.074, 0.71, 5.0], "900 K": [0.0047, 0.047, 0.46, 3.6]}}, "fermi_level_below_the_valence_band_top_eV": {"300 K": [-0.13, -0.07, -0.01, 0.09], "600 K": [-0.32, -0.2, -0.08, 0.06], "900 K": [-0.54, -0.36, -0.18, 0.02]}, "conductivity_mass_in_electron_masses": {"300 K": [2.3, 2.3, 2.3, 3.0], "600 K": [3.1, 3.1, 3.1, 3.7], "900 K": [3.8, 3.8, 3.9, 4.3]}, "seebeck_mass_in_electron_masses": {"300 K": [3.1, 3.1, 3.1, 3.1], "600 K": [3.2, 3.2, 3.2, 3.2], "900 K": [3.3, 3.3, 3.3, 3.4]}, "highest_power_factor_over_relaxation_time_1e10_W_per_m_K2_s": {"300 K": 9.5, "600 K": 19, "900 K": 28}, "doping_at_that_power_factor_per_cm3": {"300 K": 3e+20, "600 K": 9e+20, "900 K": 1e+21}, "seebeck_coefficient_at_that_power_factor_microvolt_per_K": {"300 K": 157, "600 K": 167, "900 K": 206}, "gap_of_these_bands_eV": 3.51}, "structure": {"cell": {"a": 3.956, "b": 5.705, "c": 21.598}, "sites": [["Sr", "4i", 0, 0, 0.2962], ["La", "2b", 0, 0.5, 0.5], ["Ta", "2d", 0.5, 0, 0.5], ["Ta", "4i", 0, 0, 0.1356], ["O", "2c", 0.5, 0.5, 0], ["O", "4j", 0.5, 0, 0.1207], ["O", "8l", 0, 0.2366, 0.0596], ["O", "8l", 0, 0.2376, 0.1948]], "relaxed_in": "r²SCAN", "starting_structure": "a calculated one from the Materials Project"}, "ground_state": {"method": "r²SCAN", "program": "dft", "energy_above_hull_meV_per_atom": 24, "magnetic_order": "none"}, "notes_on_the_results": {"notes": ["The bands have a gap of 3.51 eV, against a gap of 3.59 eV without spin–orbit coupling. r²SCAN puts empty f bands too low and filled ones too high, so these results would be unreliable if the narrow f bands of La lay near a band edge, which this calculation doesn't tell.", "Within 0.3 eV of their top, the valence bands have maxima at the zone-boundary point k = (0, 0, 1) (one valley), at the zone-boundary point k = (0.5, 0.5, 0) (one valley, 0.17 eV lower), at the zone-boundary point k = (0.5, 0, 0.5) (one valley, 0.20 eV lower), at a point near k = (0.5, 0.11, 0.01) (2 valleys, 0.24 eV lower) and further off at other points. Here k is in the reciprocal axes of the conventional cell. Valleys with a barrier of under 15 meV between them count as one. Where two bands cross, the interpolation can make the crossing look like a valley.", "The sums count the calculated bands' states within 1.2 eV of the band edges, with BoltzTraP2's limit on the Fermi function's argument (fd._FD_XMAX) set to 60. For the second set, our script finds the mean squared velocity at each energy in bins of 0.005 meV, on up to eight randomly shifted k-meshes.", "BoltzTraP2 interpolated the bands from 601 k-points that symmetry leaves distinct, and misses further points near the edges by about 1 meV. The crystal's lattice planes lie up to 10.8 Å apart, so each k-point near a band edge was put on a line of 16 across the zone, at right angles to those planes. As a check, the sums were repeated with lines of half as many, and with a Fourier series that is smoother from one line to the next, each time with other random shifts. That changes the given tables of Seebeck coefficients and conductivities by 1% or less, with a coefficient's size taken as at least 86 μV/K and at most 500.", "The values without an axis are for grains of all orientations side by side. It can conduct under 5% as well along a as it does at best, so the coefficient there is of little use.", "The highest power factor is sought among the dopings of 10¹⁷ to 10²¹ per cm³ that give the coefficient the carriers' own sign, and leave the Fermi level within 0.5 eV of the gap. At 900 K it is still rising at one of those limits."]}, "run_times": {"this_property": ["r²SCAN+SOC single point with band energies, 5 runs (17 atoms, 40 k-points): from 12 s (bands at 4 k-points) to 3.3 min (bands at 230 k-points) on 16 vCPUs, summing to 5.8 min.", "BoltzTraP2, band interpolation and Boltzmann transport, 3 runs (17 atoms, 16 bands): from 23 s (335 irreducible k-points) to 33 s (601 irreducible k-points) on 4 vCPUs (AMD EPYC), summing to 88 s.", "BoltzTraP2, band interpolation and search for valleys (17 atoms, 16 bands, 146 irreducible k-points): 3 s on 4 vCPUs (AMD EPYC).", "Together these used 99 vCPU-minutes."]}}